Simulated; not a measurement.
{"formula": "Rb3Tl2I5", "space_group": "C2/m", "property": "point defect", "of": {"defect": "interstitial H"}, "method": {"name": "DD-RSH-CAM supercell at one k-point, with the atoms held where r²SCAN+rVV10 left them after a search in PBEsol, and corrected for its size", "program": "VASP 6.6.1, with our DFT code for the band gap and the permittivities, and pydefect 0.10.1 for the correction", "known_error": "Hydrogen's levels were 0.13 eV from measured ones on average in eight semiconductors, though in wide gaps it came out deep where a shallow state is also seen."}, "notes": ["Charges from +1 to −1 were calculated, in a supercell of 50 atoms whose images lie 12.4 Å apart. There, at one mean-value k-point, away from Γ, VASP relaxed twelve defect structures with PBEsol, and then, with r²SCAN+rVV10, the best at each charge that the defect held. A relaxation stops, often at its first step in the second functional, once it is predicted to gain under 4 meV more in the first or 8 meV in the second, and that gain is counted. One that runs out of steps may have up to 50 meV left. The size correction (after Kumagai and Oba) uses a static permittivity of 6.9 to 8.9 by axis.", "VASP then ran DD-RSH-CAM on four of the defect's structures and on the perfect cell, with the atoms held. Those are the states that were stable in r²SCAN or might become so, and the hybrid hasn't tested any other charge. The valence-band top is the perfect cell's highest level, moved by r²SCAN's step from its k-point to the true top, and the gap of 4.8 eV is DD-RSH-CAM's by our DFT code. These values leave out spin–orbit coupling, which narrows the ground state's gap by 0.44 eV. DD-RSH-CAM's share of exact exchange falls from 100% at short range to 28% at long range, which is the inverse of the crystal's electronic permittivity, and is half way between at 0.4 Å.", "Only its likeliest places were calculated, so a lower one may have been missed. Only the nearest neighbours are listed, so longer bonds may be left out.", "The remaining notes are on the crystal's structure and ground state.", "Without spin–orbit coupling, the gap in r²SCAN+rVV10 of a halide of Tl or Pb is typically about 10% too narrow.", "With spin–orbit coupling a gap in r²SCAN+rVV10 is usually too narrow, so it needn't be nearer the real one than the gap without."], "structure": {"cell": {"a": 16.777, "b": 5.072, "c": 12.377, "beta": 119.38}, "sites": [["Rb", "2a", 0, 0, 0], ["Rb", "4i", 0.2038, 0, 0.7958], ["Tl", "4i", 0.4021, 0, 0.5961], ["I", "2c", 0, 0, 0.5], ["I", "4i", 0.1962, 0, 0.3111], ["I", "4i", 0.402, 0, 0.1075]], "relaxed_in": "r²SCAN+rVV10", "starting_structure": "a calculated one from the Alexandria database"}, "values": {"host_band_gap_eV": 4.81, "stable_charges": [1, -1], "transition_levels": [{"charges": "+1/-1", "above_valence_band_eV": 2.36, "below_conduction_band_eV": 2.45}]}, "ground_state": {"method": "r²SCAN+rVV10", "program": "our DFT code", "energy_above_hull_meV_per_atom": 13, "magnetic_order": "none"}, "notes_on_the_results": {"notes": ["As the Fermi level rises through the gap, the defect's charge goes from +1 to −1. (+1/−1) lies 2.36 eV above the valence-band top and 2.45 eV below the conduction-band bottom. It takes more than one electron at once (negative U), and there the charge 0 lies 0.42 eV higher.", "Counting from the valence-band top, the study from r²SCAN+rVV10's energies, in HSE06's gap of 3.8 eV, has (+1/0) at 1.64 eV; (0/−1) at 1.80 eV. That puts (+1/0) 2.17 eV and (0/−1) 2.01 eV below HSE06's conduction-band bottom. That study's energy at a charge of 0 isn't plain r²SCAN's, whose self-interaction tends to spread a carrier. The trapped hole's energy is taken from its orbital, as calculated in the same structure without that carrier.", "At a charge of +1, it has 2 I at 1.91 to 1.97 Å. At a charge of −1, it has 2 Tl at 2.17 Å and 2 Rb at 3.03 Å, and 2 Tl atoms have moved 0.7 Å towards it.", "With self-interaction taken out, the study in r²SCAN traps a hole 1.80 eV from the valence-band top, at a charge of 0. Methods can differ by half an eV or more on such a carrier, even on one structure."]}, "run_times": {"this_property": ["Our DFT code, r²SCAN DFPT permittivity and Born charges with their ground state (10 atoms, 20 k-points, further k-points of its own for the field's response): 24 s on 16 vCPUs (Intel Xeon).", "Our DFT code, RPA@r²SCAN dielectric matrix at one q-point with its ground state (10 atoms, 3 k-points, 1,914 empty bands, 150 eV screening cutoff): 36 s on 16 vCPUs (AMD EPYC).", "Our DFT code, DD-RSH-CAM single point (10 atoms, 16 k-points): 50 s on 16 vCPUs (AMD EPYC).", "Our DFT code, DD-RSH-CAM's screened stand-in single point with band energies (10 atoms, 16 k-points, bands at 4 k-points): 2.9 min on 16 vCPUs (Intel Xeon).", "Our DFT code, r²SCAN single point, 2 runs (10 atoms): 10 s (20 k-points) and 22 s (108 k-points) on 4 vCPUs (Intel Xeon).", "Our DFT code, r²SCAN single point with band energies (10 atoms, 20 k-points, bands at 62 k-points): 12 s on 16 vCPUs (Intel Xeon).", "Our DFT code, r²SCAN single point with band energies, 2 runs (10 atoms): 16 s (54 k-points, bands at 4 k-points) and 44 s (20 k-points, bands at 44 k-points) on 4 vCPUs (Intel Xeon).", "Our DFT code, HSE06 single point with band energies (10 atoms, 16 k-points, bands at 4 k-points): 77 s on 16 vCPUs (AMD EPYC).", "Our DFT code, r²SCAN DFPT Γ-point phonons, permittivity and Born charges with their ground state (10 atoms, 20 k-points, further k-points of its own for the field's response): 71 s on 16 vCPUs (Intel Xeon).", "pydefect, finite-size charge corrections, 21 runs: 1 to 6 s each on 4 vCPUs, summing to 55 s.", "Its runs, timed or not, include those on the perfect crystal, and the semilocal search for the defect's structures."]}}